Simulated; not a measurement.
{"fragment": "Al(N(CH3)3)", "formula": "AlC3H9N", "covered_by": "AlCl*, 10 in the cell, or 9.9 a nm²", "face": "Rh(111)", "about": "Part of a network of reactions for the thermal atomic layer deposition of Rh on itself. The slab was cut from the crystal at rev-vdW-DF2's lattice (a = 3.811 Å), and is 6.6 Å thick, with its lowest 50% of atoms held. In rev-vdW-DF2's tests of this slab with Cl, CO and an adatom, a finer k-mesh than the energies' moved an energy of adsorption by up to 0.01 eV (0.6%), a wider cell (where the site was the same) by 0.04 eV (2.1%), and more held layers by 0.06 eV (3.0%), where the percentages are of those energies' mean size. The clean slab has no moment in rev-vdW-DF2, but r²SCAN+rVV10 has a magnetic state that is 3 meV an atom lower, which isn't used.", "method": "Plane-wave PAW DFT in our DFT code. rev-vdW-DF2 made the structures and vibrations, from starts that learned potentials proposed, and r²SCAN+rVV10, optB88-vdW and RPBE are single points on those structures. optB88-vdW is close kin to rev-vdW-DF2, so their agreement shows little. RPBE has no dispersion, so it binds large fragments too weakly, to the slab and to each other. A star marks what is adsorbed. Energies are electronic, with no zero-point energy unless they say so. PET-MAD ran with D3 dispersion. The slab is Rh64, with its lowest 32 atoms held, in a cell of 1.01 nm² by 27.5 Å, with a dipole correction. Its k-mesh is 2×2 shifted for structures and 3×3 shifted for energies, which are extrapolated from a Gaussian smearing of 0.2 eV. Each energy had a search for lower electronic states. rev-vdW-DF2's also tested for a magnet, and the other methods have spin only where it found one. In a bond or a structure the slab's atoms are marked (s) and the layer's (l), and z is from the slab's highest atom under the layer alone. Atoms count as bonded within 1.22 times the sum of their covalent radii plus 0.1 Å, and hollows of different stacking aren't told apart. Wavenumbers are with the slab held still, so by the reduced mass the stretch of a bond to one of its atoms is too low, by up to about half where that atom is much the lighter. The layer is held still too, so the stretch of a heavy atom's bond to one of its light atoms can be several times too low. The layer's copies are spectators, and whatever the equation names is added to them. Every structure has that same count, which stay whole on the slab but are arranged anew, and its energy is taken against the layer alone, as its own search arranged it, which needn't be the lowest way. What is added can squeeze the spectators into the rest of a small cell, which can cost more than on a wide face at this coverage. Only a metal atom that is added, bare or in a complex, may bond to spectators, and not if one of its ligands is their like. Any other bond to one counts as another species, and so as another step. Whether such a layer would form, or last at a process's temperature, isn't tested here.", "the_layer_alone_in_rev-vdW-DF2": {"copies_by_their_bonds": {"Al to 3 Rh": 9, "Al to 4 Rh": 1}, "contacts_of_bonding_length_between_copies": {"Al–Al": 13, "Al–Cl": 10}}, "known_errors": ["Against 9 binding energies of H, O and small molecules on Ru, Rh and Ir, derived from measurements, the mean absolute error was 0.33 eV (29% of the mean size) in rev-vdW-DF2, 0.49 (43%) in r²SCAN+rVV10, 0.33 (29%) in optB88-vdW and 0.29 (25%) in RPBE. In rev-vdW-DF2, all of them were too strong. RPBE's error is mostly that of NH₃ and two alkanes, which it binds too weakly or not at all. In rev-vdW-DF2, 7 differences between them of over 0.2 eV (0.61 on average) were 25% off, and 100% had the right sign. So rev-vdW-DF2 missed our pass mark (0.2 eV and 25%, with differences under 50% off and 85% right in sign). Trends between faces are barely tested. No measured case had a halogen, a precursor or a large ligand, or was on Mo or a compound.", "In all 26 whole reactions that were checked against tabulated enthalpies (of metal halides, carbonyls and RuO₄), all four methods put the way from the gaseous precursor to the film too far uphill, by a mean 1.6 to 1.9 eV a molecule (47% to 57% of the mean size). Their spread doesn't show this error, and how it's shared among the steps is unknown.", "That check is of clean faces. Among spectators only two values were checked, water's binding among O on Ru and CO's barrier to burning among O on Rh (with 0.44 of a layer, against the measured 0.5), and the mean absolute error was 0.18 eV (20% of the mean size) in rev-vdW-DF2, 0.33 (37%) in r²SCAN+rVV10, 0.18 (21%) in optB88-vdW and 0.27 (30%) in RPBE. These are too few for a pass.", "A lower arrangement may exist. A fragment that is no step's reactant has seldom had such a start.", "Of 161 random states and tops on covered faces, a search twice as long from another seed found one lower by over 0.1 eV for 29 (18%), by 1.12 eV at most, and only a higher one for 25. It found one for 1 of the 2 that had none.", "In 14 random cases with no spin in the narrower cells, VASP's r²SCAN+rVV10 gave the saddles' heights over their two ends within 0.008 eV of this program's on average (1.0% of their mean size), and 0.04 eV at worst."], "search": "The learned potential PET-MAD relaxed 72 starts, and then 32 changes to the lowest. Some were set aside, as a spectator broke up (38 starts); it broke up (9 starts); a spectator rose out of contact with the slab (1 start). Another learned potential relaxed the lowest again. DFT relaxed 6 of the proposed structures. The given state is from one that was taken from the path of a step.", "reaction": "Al(solid) + 3 CH4(g) + NH3(g) → Al(N(CH3)3)* + 3 H2(g)", "its_energy_eV": {"covered": {"rev-vdW-DF2": 2.09, "r²SCAN+rVV10": 2.31, "optB88-vdW": 1.74, "RPBE": 3.44, "range": "1.70 eV, 71% of their mean size (0.57 eV without RPBE)", "signs": "agree"}, "clean": {"rev-vdW-DF2": -0.11, "r²SCAN+rVV10": 0.01, "optB88-vdW": -0.24, "RPBE": 1.41}}, "rise_from_the_clean_face_eV": {"rev-vdW-DF2": 2.2, "r²SCAN+rVV10": 2.3, "optB88-vdW": 1.98, "RPBE": 2.03, "range": "0.32 eV, 15% of their mean size (0.32 eV without RPBE)", "signs": "agree"}, "in_rev-vdW-DF2": {"bonded": "Al to 1 Rh; Al to a spectator's Cl (×3); Al to a spectator's Al (×3)", "bonded_on_the_clean_face": "Al to 3 Rh", "bonds_to_the_slab_Å": {"Al1–Rh(s)": [2.46]}, "own_bonds_Å": {"Al1–N6": 2.24, "C2–N6": 1.49, "N6–C7": 1.49, "N6–C11": 1.49}, "bader_charge_e": 2.11, "bader_charges_e": {"Al1": 2.05, "C2": 0.28, "N6": -1.08, "C7": 0.28, "C11": 0.28}, "work_function_eV": {"the_layer_alone": 5.01, "with_it": 3.47}, "wavenumbers_cm-1": "82 106 108 171 172 195 261 282 298 314 349 377 438 444 525 801 961 963 1034 1089 1094 1211 1212 1217 1392 1394 1429 1434 1439 1440 1456 1459 1473 2933 2936 2944 3031 3035 3040 3076 3078 3085", "to_the_nearest_spectators_Å": ["Al1–Cl(l) 2.44", "Al1–Cl(l) 2.54", "Al1–Cl(l) 2.54", "Al1–Al(l) 3.06", "Al1–Al(l) 3.10", "Al1–Al(l) 3.12"], "structure_Å": "Al1 0.00 0.00 3.68; C2 -0.20 -1.11 6.58; H3 -1.24 -1.39 6.40; H4 0.46 -1.89 6.19; H5 -0.03 -0.99 7.66; N6 0.10 0.19 5.91; C7 -0.86 1.18 6.49; H8 -0.68 1.25 7.57; H9 -0.71 2.17 6.03; H10 -1.89 0.85 6.32; C11 1.46 0.62 6.35; H12 1.47 0.66 7.46; H13 1.69 1.61 5.95; H14 2.21 -0.10 6.00; Rh(s) 0.29 0.13 1.24; Cl(l) -1.61 -1.82 3.89; Cl(l) -2.17 1.30 3.81; Cl(l) 1.75 -1.81 4.04; Al(l) -1.54 -1.64 1.61; Al(l) 1.84 -1.58 1.75; Al(l) -1.97 1.22 1.58"}, "doubts": ["Some of these results are doubtful; see the notes after them."], "notes_on_the_results": {"doubts": ["Al(N(CH3)3)*, with the layer, moves an atom of the slab by about 1.76 Å, so it doesn't simply lie on the face as that was cut.", "In rev-vdW-DF2 3 of 6 starts of Al(N(CH3)3)* didn't stay as they were. The lowest of those bonded to a spectator, or changed or pushed off one, 0.10 eV above the given state."]}, "run_times": ["a search for a fragment's layers with the learned potential PET-MAD (96 atoms): 2,758 s on 16 vCPUs (AMD EPYC).", "anneals by molecular dynamics, and relaxations with a learned potential, and not DFT (84 atoms): 102 s on one shared H100.", "relaxations with a learned potential, and not DFT, 2 runs (84 to 98 atoms): 1 to 2 s each on one shared H100.", "rev-vdW-DF2 relaxation of a slab in our DFT code, 11 runs (84 to 98 atoms): 61 to 315 s each on 16 vCPUs (AMD EPYC, Intel Xeon).", "rev-vdW-DF2 single point on a slab in our DFT code, with a search for lower electronic states, 4 runs (84 to 98 atoms): 20 to 929 s each on 16 vCPUs (AMD EPYC, Intel Xeon).", "a search for a fragment's poses with the learned potential PET-MAD (78 atoms): 647 s on 16 vCPUs (Intel Xeon).", "a search for a fragment's poses among spectators with the learned potential PET-MAD (98 atoms): 843 s on 16 vCPUs (AMD EPYC).", "r²SCAN+rVV10 single point on a slab in our DFT code, with a search for lower electronic states, 2 runs (84 to 98 atoms): 363 to 474 s each on 16 vCPUs (Intel Xeon).", "optB88-vdW single point on a slab in our DFT code, with a search for lower electronic states, 2 runs (84 to 98 atoms): 59 s each on 16 vCPUs (AMD EPYC).", "RPBE single point on a slab in our DFT code, with a search for lower electronic states, 2 runs (84 to 98 atoms): 45 to 50 s each on 16 vCPUs (AMD EPYC).", "rev-vdW-DF2 force constants of an adsorbate by finite differences in our DFT code, 3 runs (98 atoms): 709 to 1,284 s each on 16 vCPUs (AMD EPYC, Intel Xeon)."]}